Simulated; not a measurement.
{"formula": "La13Gd3O24", "space_group": "C2", "property": "piezoelectric response", "method": {"name": "r²SCAN, from the Berry phases and stresses of strained cells, the Born charges and the vibrations at Γ, at 0 K, with those charges from Berry phases, and with the electronic permittivity in HSE06, in its magnetic order", "program": "dft", "known_error": "In our tests of r²SCAN on three crystals like wurtzite, d₃₃ was 2 to 20% from the measured one, and a soft crystal's coefficients, or those whose electrons' and atoms' parts largely cancel, can be much further off; none of those tests was on a magnet."}, "notes": ["Perturbation theory here doesn't take r²SCAN with spin, so the electronic permittivity, on which k² and g rest in part, is HSE06's. In our tests HSE06's electronic permittivity was 5% below the measured one in MnO, and 7 to 25% below PBEsol+U's in four oxides.", "The coefficients are the independent ones of one domain, in Voigt's notation, with x along a and y in the plane of a and b. e is for a held strain, and d for a free crystal. Both change sign in the inverted crystal.", "The remaining notes are on the crystal's structure and ground state.", "The gap in r²SCAN is typically 20 to 30% too narrow, by our tests.", "r²SCAN can choose the wrong magnetic order, or give one to a crystal that really has none."], "caution": "Some of these results are doubtful; see the notes after them.", "values": {"largest_longitudinal_e_C_per_m2": 0.08, "largest_longitudinal_d_pC_per_N": 0.5, "largest_shear_d_pC_per_N": 0.9, "size_of_hydrostatic_d_pC_per_N": 0.4, "largest_longitudinal_g_mV_m_per_N": 3.2, "largest_thickness_coupling_k2_percent": 0.0, "largest_shear_thickness_coupling_k2_percent": 0.0, "largest_clamped_film_e31f_C_per_m2": 0.04, "largest_harvesting_figure_GPa": 0.01, "e_C_per_m2": {"e14": 0.0, "e16": -0.01, "e21": -0.04, "e22": -0.05, "e23": -0.07, "e25": 0.0, "e34": -0.05, "e36": -0.01}, "d_pC_per_N": {"d14": 0.1, "d16": -0.1, "d21": -0.1, "d22": 0.0, "d23": -0.3, "d25": 0.0, "d34": -0.9, "d36": -0.1}, "elastic_constants_GPa": {"C11": 185, "C12": 98.4, "C13": 82.8, "C22": 170, "C23": 99.6, "C33": 187, "C44": 53.8, "C55": 35.9, "C66": 50.5, "C15": -0.4, "C25": -0.1, "C35": -0.5, "C46": 0.5}}, "structure": {"cell": {"a": 15.914, "b": 11.255, "c": 11.277, "beta": 134.92}, "sites": [["La", "2a", 0, 0, 0], ["La", "2a", 0, 0.4972, 0], ["La", "2b", 0, 0.0515, 0.5], ["La", "4c", 0.0045, 0.7734, 0.7559], ["La", "4c", 0.0058, 0.2796, 0.7512], ["La", "4c", 0.2204, 0.5272, 0.4723], ["La", "4c", 0.2484, 0.2778, 0.7216], ["La", "4c", 0.2492, 0.7745, 0.779], ["Gd", "2b", 0, 0.5575, 0.5], ["Gd", "4c", 0.2199, 0.0256, 0.9707], ["O", "4c", 0.0974, 0.4093, 0.4926], ["O", "4c", 0.1025, 0.6477, 0.2123], ["O", "4c", 0.1031, 0.1473, 0.9883], ["O", "4c", 0.1031, 0.9046, 0.7172], ["O", "4c", 0.1271, 0.1387, 0.4789], ["O", "4c", 0.1279, 0.9152, 0.276], ["O", "4c", 0.1305, 0.6265, 0.7777], ["O", "4c", 0.1327, 0.6741, 0.5146], ["O", "4c", 0.1338, 0.4204, 0.983], ["O", "4c", 0.1382, 0.3761, 0.2618], ["O", "4c", 0.1443, 0.8831, 0.02], ["O", "4c", 0.1459, 0.1674, 0.7699]], "relaxed_in": "r²SCAN", "starting_structure": "a guess, made by putting other elements into another crystal's structure, and relaxing or resizing it with learned potentials"}, "ground_state": {"method": "r²SCAN", "program": "dft", "energy_above_hull_meV_per_atom": 10, "magnetic_order": "ferrimagnetic", "kind_of_order_is_decided_in_this_method": false}, "notes_on_the_results": {"notes": ["The longitudinal e is largest in size along (x, y, z) = (0.00, 0.68, 0.73), at −0.08 C/m². Of that, +0.03 comes from the electrons with the atoms held, and −0.11 from the atoms' shifts.", "A plate's most nearly longitudinal thickness vibration has a coupling k² of under 0.1%, however the plate is cut. A shear thickness vibration's k² is under 0.1% in any cut.", "In a film that its substrate holds in the plane, the transverse coefficient e₃₁,f, which is the charge on its faces for a stretch in the plane, is up to 0.04 C/m² in size, with the film's normal along b. The harvesting figure e₃₁,f²/ε is under 0.1 GPa.", "In size, the largest longitudinal d is 0.5 pC/N, along (x, y, z) = (0.04, 0.59, 0.81). The largest voltage coefficient g of a plate with electrodes on its faces, which is d over the free crystal's permittivity, both along its normal, is 3.2 mV m/N, along (x, y, z) = (0.05, 0.59, 0.81). The largest shear coefficient of any cut is 0.9 pC/N in size, with the field along (x, y, z) = (0.06, 0.00, 1.00), and the shear in a plane that contains the field. The hydrostatic coefficient, which is the polarisation that an equal pressure on all sides gives, is 0.4 pC/N in size. For a field along the polar axis, in whichever sense gives the larger result, the least of the three principal strain coefficients is 0.0 pC/N. That is no further from zero than its error of 0.8 pC/N, so its sign isn't settled.", "No total e here reaches 0.1 C/m², and two programs' values can differ by 0.02 C/m², so e and the figures that follow from it are rough.", "For comparison, the crystal was relaxed again and calculated wholly in PBEsol. Its volume there is 2.5% smaller. Its gap on the k-mesh is then 3.37 eV. That gives a largest longitudinal e of 0.08 C/m² and d of 0.5 pC/N. That relaxation, and any run in PBEsol with phonons or Berry phases, count in this record's times, but not in its values.", "The remaining notes are on the crystal's structure and ground state.", "The magnetic order is undecided, since the lowest states are too close to rank with confidence."]}, "run_times": {"this_property": ["r²SCAN finite-difference Γ-point phonons with their ground state (40 atoms, 16 k-points, spin-polarised): 54 min on 16 vCPUs (Intel Xeon).", "r²SCAN single point with Berry-phase polarisation, 130 runs (40 atoms, 3×3×3 k-mesh, spin-polarised): 34 s to 3.0 min each on 16 vCPUs, summing to 3.0 h.", "HSE06 single point (40 atoms, 4 k-points, spin-polarised): 48 s on 16 vCPUs (AMD EPYC).", "HSE06 DFPT permittivity and Born charges with their ground state (40 atoms, 4 k-points, further k-points of its own for the field's response, spin-polarised): 15 min on 32 vCPUs (Intel Xeon).", "PBEsol single point, 2 runs (40 atoms, spin-polarised): 19 s (16 k-points) and 56 s (4×4×4 k-mesh) on 16 vCPUs (AMD EPYC).", "PBEsol relaxation (40 atoms, 16 k-points, spin-polarised, 5 steps): 24 s on 16 vCPUs (AMD EPYC).", "PBEsol single point with band energies, 2 runs (40 atoms, 4×4×4 k-mesh, spin-polarised): 72 s (bands at 10 k-points) and 2.2 min (bands at 54 k-points) on 16 vCPUs (AMD EPYC).", "PBEsol DFPT Γ-point phonons, permittivity and Born charges with their ground state (40 atoms, 16 k-points, further k-points of its own for the field's response, spin-polarised): 8.2 min on 16 vCPUs (Intel Xeon).", "PBEsol single point with Berry-phase polarisation, 9 runs (40 atoms, 3×3×3 k-mesh, spin-polarised): 19 s to 1.9 min each on 16 vCPUs, summing to 6.2 min.", "Together these used 75 vCPU-hours."]}}